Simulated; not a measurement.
{"kind": "a ferroelectric domain wall's energy and its barrier to moving", "material": "ZrO₂", "phase": "the polar orthorhombic phase (Pca2₁), with its long axis a, its polar and spacer layers of oxygen stacked along b, and its polar axis c. Its non-polar parent is taken as the cubic fluorite", "condition": "on its own relaxed lattice", "wall": "180° wall on (010), with the tetragonal pattern reversed and the polar layers shifted by half a cell", "domains": "B is A under the operation (−a,−b,−c) about a cation's site of the cubic fluorite. The tetragonal pattern is the oxygen columns' alternating shift along a.", "route": "As the wall moves, each oxygen stays within its own tetrahedron of cations.", "method": "Plane-wave PAW DFT at 0 K, with no applied field and no zero-point energy, in our DFT code, whose builds are named with the runs below. The main method is r²SCAN+rVV10, on whose forces the structures were relaxed. The periodic cell has 132 sites and two walls, and is 56 Å long. Its first two vectors are the single domain's, and its third was free. The two domains were joined at a plane and relaxed. After a first, narrower search, the learned potential PET-MAD relaxed 180 shaken or shifted copies of one wall, in 2 rounds that each began from the lowest form so far. DFT relaxed 1 form, that of the first search included, each with the second wall made an image of the first, and the wall's energy is half of the cell's excess. A form was barred if it changed the middle of a domain, moved the wall, left over 11.5 Å with no polar row, had a monoclinic layer or reversed the polarisation more than once. The step is a climbing elastic band of 20 images, on which one wall moves by 5.06 Å to its next like place, everywhere at once. PET-MAD relaxed 12 starting paths, and DFT 2 of them, with steps that the potential proposed. For those starts and steps, a rough term for long-range electric fields was added to the potential. r²SCAN and PBEsol each relaxed the main method's form again, on its own relaxed crystal's lattice, and its band too if that form lasted. The values in LDA and HSE06 are single points on the main method's structures, stretched to each one's own lattice, which tend to agree better than separate relaxations would. Our DFT code's energies are on a 4×4×1 k-mesh through Γ, where the relaxations had it shifted, at a cutoff of 540 eV (510 in HSE06). Its search for lower electronic states was on for each of those points, which were closed shells, without spin. A real wall moves far more easily, by small nuclei and with the help of heat.", "numerical_checks": "In a few early wurtzites and PbTiO₃, VASP's wall energies and barriers on the same structures lay within 3% of these. In 19 walls a search three times as wide changed no energy by over 0.1%, and lowered no barrier by over 3.4 mJ/m² (7%). In short cells of 17 wurtzites and PbTiO₃ the RPA's wall energies lay 3 to 14% over r²SCAN's, and its barriers within 9%. In AgI, CuI and CuBr its energies were 25 to 290% higher, and its barriers up to 41%. In nine fluorites its energies lay within 3%, but for the Pbca wall's, which were about 10 mJ/m² (35 to 71%) lower, and its barriers were up to 54% higher. In longer cells GaN's values moved by under 1%, and the energy and barrier of PbTiO₃'s 90° wall by 1.5 and 11%.", "series": ["Domain walls in ZrO₂, on its own relaxed lattice, changing the wall", "The 180° wall on (010), with the tetragonal pattern reversed and the polar layers shifted by half a cell, moving so that each oxygen stays within its own tetrahedron of cations, in bulk ZrO₂ that is strained across its polar axis, changing the biaxial strain", "The 180° wall on (010), with the tetragonal pattern reversed and the polar layers shifted by half a cell, moving so that each oxygen stays within its own tetrahedron of cations, in bulk ZrO₂ that is strained across its polar axis, changing the strain along a", "The 180° wall on (010), with the tetragonal pattern reversed and the polar layers shifted by half a cell, moving so that each oxygen stays within its own tetrahedron of cations, in bulk ZrO₂ that is strained across its polar axis, changing the strain along b", "The 180° wall on (010), with the tetragonal pattern reversed and the polar layers shifted by half a cell, moving so that each oxygen stays within its own tetrahedron of cations, in crystals of the fluorite family on their own lattices, changing the crystal"], "lab_check": "No measured wall energy, barrier or binding energy was found for HfO₂ or ZrO₂, so these values are unchecked. Of the first twelve 180° walls calculated in Hf₀.₅Zr₀.₅O₂, the main method's lowest is the one that is locally Pbca, which is the one that has been imaged (PMC8814215). That is a weak test, since earlier calculations agree. A preprint's line scans find more La at two of HfO₂'s walls than in the domains (arXiv:2603.15041), and our mark, set beforehand, was that La paired with a vacancy binds by over 0.05 eV at more than half of the walls. It does so at four of the six that were calculated, one of them by only 0.07 eV, and the other two give no binding, since the vacancy hops. That too is weak, as it tests only a sign, and our rule for telling a hop was settled after those runs.", "doubts": ["A step of this wall has several routes, often within about a tenth of each other, which the methods rank differently. All follow the main method's here, so another's own barrier can be lower, the LDA's perhaps by a third."], "barrier_to_one_step_mJ_per_m2": {"r²SCAN+rVV10": 436.3, "r²SCAN": 409.2, "PBEsol": 420.3, "HSE06": 398.2}, "frame": "The wall lies in the xy plane, with the domain A above it and B below, and a step moves it upwards, so that B grows. From the non-polar parent, A's cations are shifted against its anions towards +x, and B's towards −x, and at a 90° wall both towards +z as well. A row is a line of atoms along x.", "in_r²SCAN+rVV10": {"single_domain": {"lattice_Å": {"a": 5.271, "b": 5.06, "c": 5.083}, "change_of_polarisation_as_the_wall_passes_by_Berry_phases_µC_per_cm2": 107.4}, "expansion_across_the_wall_pm": 4, "offset_of_A's_cation_lattice_from_B's_along_x_and_y_pm": [-10, 0], "form": "The wall has split in two. The polarisation reverses across one spacer layer, as in the antipolar phase (Pbca), and the extra layer lies within one domain, between polar layers of the same sign.", "rows_across_the_wall": {"columns": "element, height above the wall (Å), shift along x (Å) from the middle of its four cations in the cubic parent", "rows": ["O -6.6 0.005", "O -6.6 0.005", "O -4.0 0.606", "O -4.0 0.616", "O -1.5 0.015", "O -1.5 -0.018", "O 1.0 -0.573", "O 1.0 -0.525", "O 3.6 -0.002", "O 3.6 -0.091", "O 6.1 -0.134", "O 6.1 -0.011", "O 8.6 -0.454", "O 8.6 -0.498"]}, "bonds_and_charges": {"about": "An ion's neighbours are the counter-ions within 1.27 times the mean of its three shortest bonds.", "in_a_domain": {"Zr": {"ions_by_number_of_neighbours": {"7": 4}, "shortest_mean_longest_bond_Å": [2.036, 2.16, 2.254], "least_and_most_Bader_charge": [2.69, 2.69]}, "O": {"least_and_most_Bader_charge": [-1.35, -1.34]}}, "within_2.9_Å_of_the_wall": {"Zr": {"ions_by_number_of_neighbours": {"7": 6}, "shortest_mean_longest_bond_Å": [2.022, 2.162, 2.318], "least_and_most_Bader_charge": [2.69, 2.69]}, "O": {"least_and_most_Bader_charge": [-1.36, -1.33]}}, "the_same_at_the_top_of_the_step": {"O": {"least_and_most_Bader_charge": [-1.37, -1.32]}, "Zr": {"ions_by_number_of_neighbours": {"6": 2, "7": 2}, "shortest_mean_longest_bond_Å": [2.013, 2.144, 2.335], "least_and_most_Bader_charge": [2.68, 2.71]}}}, "step": {"wall's_area_in_the_cell_Å2": 26.8, "images'_energies_meV": [0, 133, 186, 336, 200, 245, 388, 547, 730, 664, 633, 629, 639, 655, 633, 728, 551, 397, 276, 183, 133, -2], "share_of_the_step's_dipole_by_formal_charges": [0.0, -0.04, -0.11, -0.12, 0.03, 0.03, 0.02, 0.1, 0.2, 0.37, 0.43, 0.44, 0.44, 0.46, 0.45, 0.66, 0.78, 0.86, 0.89, 0.89, 0.97, 1.0], "furthest_move": "O, by 1.74 Å", "order": "The cell's 2 moving rows go partly out of step."}}, "in_r²SCAN": {"lattice_Å": {"a": 5.286, "b": 5.072, "c": 5.097}, "change_of_polarisation_as_the_wall_passes_by_Berry_phases_µC_per_cm2": 103.1}, "in_PBEsol": {"lattice_Å": {"a": 5.256, "b": 5.05, "c": 5.07}, "change_of_polarisation_as_the_wall_passes_by_Berry_phases_µC_per_cm2": 108.8}, "band_edges": {"about": "On the k-mesh, with the potentials lined up in the middles of the domains.", "r²SCAN+rVV10": {"gap_of_a_single_domain_eV": 4.407, "gap_of_the_cell_with_walls_eV": 4.273, "shifts_of_its_valence_and_conduction_edges_eV": [0.07, -0.06]}, "HSE06": {"gap_of_a_single_domain_eV": 5.532, "gap_of_the_cell_with_walls_eV": 5.398, "shifts_of_its_valence_and_conduction_edges_eV": [0.08, -0.06]}}, "structure_in_r²SCAN+rVV10": {"about": "The atoms within 5.5 Å of the plane where the domains were joined, in Å.", "cell": [[5.083, 0.0, 0.0], [0.0, 5.271, 0.0], [-0.001, 0.001, 55.747]], "atoms": ["Zr 0.150 -0.168 -5.158", "Zr 2.691 2.802 -5.159", "O 2.014 1.960 -3.426", "O 4.555 0.674 -3.425", "O 2.025 4.593 -4.187", "O 4.566 3.313 -4.187", "Zr 0.126 2.463 -2.452", "Zr 2.667 0.172 -2.452", "O 1.398 1.266 -1.073", "O 3.939 1.369 -1.073", "O 1.365 4.014 -1.496", "O 3.906 3.893 -1.495", "Zr 0.099 -0.163 -0.116", "Zr 2.641 2.798 -0.116", "O 0.754 0.711 1.586", "O 3.295 1.924 1.587", "O 0.801 3.352 0.897", "O 3.343 4.554 0.898", "Zr 0.012 2.516 2.578", "Zr 2.553 0.119 2.577", "O 1.331 1.537 3.897", "O 3.873 1.098 3.897", "O 1.242 4.147 3.670", "O 3.783 3.759 3.671", "Zr 0.113 -0.016 5.049", "Zr 2.654 2.649 5.051"]}, "run_times": ["r²SCAN+rVV10 relaxation of the unit cell in our DFT code, with starts or steps proposed by the learned potential PET-MAD, and its Berry phases (12 atoms): 42 s on 8 vCPUs (AMD EPYC).", "r²SCAN+rVV10 relaxations and elastic bands of a clean wall in our DFT code, with starts or steps proposed by the learned potential PET-MAD and a rough term for long-range fields (132 atoms): 17,171 s on 16 vCPUs (AMD EPYC).", "search for a wall's forms by the learned potential PET-MAD, with a rough term for long-range fields, 2 runs (132 atoms): 590 to 740 s each on 16 vCPUs (AMD EPYC, Intel Xeon).", "r²SCAN+rVV10 relaxation of a clean wall in our DFT code, with starts or steps proposed by the learned potential PET-MAD, 2 runs (132 atoms): 210 to 297 s each on 16 vCPUs (Intel Xeon).", "search for a wall's paths by the learned potential PET-MAD, with a rough term for long-range fields (132 atoms): 1,412 s on 16 vCPUs (AMD EPYC).", "r²SCAN+rVV10 elastic band of a clean wall in our DFT code, with starts or steps proposed by the learned potential PET-MAD and a rough term for long-range fields, 6 runs (132 atoms): 1,797 to 7,042 s each on 16 vCPUs (AMD EPYC, Intel Xeon, Intel Xeon 6975P-C).", "r²SCAN+rVV10 single points in our DFT code, with a search for lower electronic states (132 atoms): 499 s on 16 vCPUs (AMD EPYC).", "LDA relaxation of the unit cell in our DFT code, with starts or steps proposed by the learned potential PET-MAD, and its Berry phases (12 atoms): 42 s on 8 vCPUs (AMD EPYC).", "LDA single points in our DFT code, with a search for lower electronic states (132 atoms): 135 s on 16 vCPUs (AMD EPYC).", "HSE06 relaxation of the unit cell in our DFT code, with starts or steps proposed by the learned potential PET-MAD (12 atoms): 51 s on 8 vCPUs (AMD EPYC).", "HSE06 single points in our DFT code, with a search for lower electronic states (132 atoms): 120 s on one H100.", "r²SCAN relaxation of the unit cell in our DFT code, with starts or steps proposed by the learned potential PET-MAD, and its Berry phases (12 atoms): 49 s on 8 vCPUs (AMD EPYC).", "r²SCAN relaxations and elastic bands of a clean wall in our DFT code, with starts or steps proposed by the learned potential PET-MAD and a rough term for long-range fields (132 atoms): 11,361 s on 16 vCPUs (AMD EPYC).", "r²SCAN relaxation of a clean wall in our DFT code, with starts or steps proposed by the learned potential PET-MAD, 2 runs (132 atoms): 131 to 358 s each on 16 vCPUs (AMD EPYC, Intel Xeon).", "r²SCAN elastic band of a clean wall in our DFT code, with starts or steps proposed by the learned potential PET-MAD and a rough term for long-range fields (132 atoms): 2,715 s on 16 vCPUs (AMD EPYC).", "r²SCAN single points in our DFT code, with a search for lower electronic states (132 atoms): 1,465 s on 16 vCPUs (AMD EPYC 9755).", "PBEsol relaxation of the unit cell in our DFT code, with starts or steps proposed by the learned potential PET-MAD, and its Berry phases (12 atoms): 51 s on 8 vCPUs (AMD EPYC).", "PBEsol relaxations and elastic bands of a clean wall in our DFT code, with starts or steps proposed by the learned potential PET-MAD and a rough term for long-range fields (132 atoms): 14,516 s on 16 vCPUs (AMD EPYC).", "PBEsol relaxation of a clean wall in our DFT code, with starts or steps proposed by the learned potential PET-MAD, 2 runs (132 atoms): 88 to 140 s each on 16 vCPUs (AMD EPYC).", "PBEsol elastic band of a clean wall in our DFT code, with starts or steps proposed by the learned potential PET-MAD and a rough term for long-range fields (132 atoms): 1,983 s on 16 vCPUs (AMD EPYC).", "PBEsol single points in our DFT code, with a search for lower electronic states (132 atoms): 546 s on 16 vCPUs (AMD EPYC 9755)."]}